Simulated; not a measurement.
{"formula": "IrPd4Pt4", "space_group": "I4/mmm", "property": "magnetic ground state among collinear orders", "method": {"name": "r²SCAN", "program": "dft", "known_error": "On metals with no moment on V to Ni or in an f shell in our tests, it told rightly whether a magnet has a net moment or is an antiferromagnet in 4 of 7, gave moments to 7 of 18 that have no magnetic order, and made weak magnets' moments several times too large. Its competing phases and elements may have used any of our builds. Put on one zero, their energies agreed within 0.13 meV per atom in nine of ten, but about one magnetic run in fifty ended in another state."}, "notes": ["The moments are spins alone, and a site's is that within a sphere whose radius is about 0.4 of its atom's shortest bond.", "The values with spin–orbit coupling rest on a further run, with no atom moved and the spins started along c. All the others leave it out.", "The magnetic orders were compared without spin–orbit coupling, which is strong on Ir, and can change which is lowest.", "r²SCAN can give a metal moments that are too large, or that the real one lacks, and can choose the wrong order."], "caution": "Some of these results are doubtful; see the notes after them.", "structure": {"cell": {"a": 8.329, "c": 3.9}, "sites": [["Ir", "2a", 0, 0, 0], ["Pd", "8i", 0.3318, 0, 0], ["Pt", "8h", 0.3351, 0.3351, 0]], "relaxed_in": "r²SCAN", "starting_structure": "a calculated one from the Alexandria database"}, "values": {"magnetic_order": "ferromagnetic", "kind_of_order_is_decided_in_this_method": true, "net_moment_μB_per_formula_unit": 3.97, "magnetisation_T": 0.34, "site_moments_μB": {"Ir": 0.87, "Pd": 0.42, "Pt": 0.39}, "spin_polarisation_at_fermi_level_percent": -40, "with_spin_orbit": {"sizes_of_spin_moments_μB": {"Ir": 0.32, "Pd": 0.15, "Pt": 0.14}, "net_spin_moment_μB_per_formula_unit": 1.44}, "without_it_on_the_same_k_points": {"sizes_of_spin_moments_μB": {"Ir": 0.71, "Pd": 0.35, "Pt": 0.32}, "net_spin_moment_μB_per_formula_unit": 3.29}, "list_of_orders": [{"order": "parallel spins", "energy_meV_per_magnetic_atom": 0}, {"order": "spins opposed in half of the Ir–Ir pairs at 6.20 Å (0.5 μB on Ir, 0.1 μB on Pd and 0.1 μB on Pt)", "energy_meV_per_magnetic_atom": 58}, {"order": "no moments", "energy_meV_per_magnetic_atom": 68}]}, "ground_state": {"method": "r²SCAN", "program": "dft", "energy_above_hull_meV_per_atom": 66}, "notes_on_the_results": {"notes": ["By their coarse meshes of k-points, the list's energies can be several meV off.", "The polarisation is averaged over about 0.1 eV, and is negative since it favours the minority spin.", "This is the lowest state found from ten collinear starts. The list's distances and energies, per Ir, are from rougher runs with fewer k-points, on the structure relaxed from parallel spins. With the two compared states relaxed and with the full k-points, the best other state lies 38 meV per Ir higher. Most of the moment lies outside the spheres of the atoms that count as magnetic, so these energies aren't couplings between those atoms' spins."]}}